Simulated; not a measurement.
{"formula": "Ba3Sc4O9", "space_group": "R-3", "property": "Seebeck coefficient against doping and temperature", "of": {"carriers": "holes"}, "method": {"name": "Boltzmann equation at a constant relaxation time, on HSE06's bands with spin–orbit coupling, as our own script fitted them to its levels and r²SCAN's", "program": "The DFT code and BoltzTraP2 26.3.1", "known_error": "In our only tests with gaps over 1 eV in r²SCAN, on three oxides and TiCoSb, whose gaps reach 2.2 eV, it fell short of all 14 measured coefficients, typically by a third."}, "notes": ["BoltzTraP2 interpolated the bands from 179 k-points that symmetry leaves distinct, and misses further points near the edges by about 2 meV.", "Each mass is that of one parabolic band with as many holes and the same conductivity or Seebeck coefficient.", "The values without an axis are for grains of all orientations side by side.", "While one sign of carrier conducts, the coefficient depends on how the relaxation time changes with energy, and not on its length. The second set of values has scattering in proportion to the density of states, which in doped crystals missed measurements by more, nearly always falling short, and sometimes had the wrong sign.", "Doping only moves the Fermi level in the static crystal's bands, which is crude at 10²¹ per cm³. Phonon drag and polarons are left out, and whether the crystal can be so doped or so heated isn't calculated.", "The remaining notes are on the crystal's structure and ground state.", "The gap in r²SCAN is typically 20 to 30% too narrow, by our tests."], "caution": "Some of these results are doubtful; see the notes after them.", "structure": {"cell": {"a": 5.791, "c": 23.806}, "sites": [["Ba", "3a", 0, 0, 0], ["Ba", "6c", 0, 0, 0.4213], ["Sc", "6c", 0, 0, 0.1577], ["Sc", "6c", 0, 0, 0.2821], ["O", "9e", 0.5, 0, 0], ["O", "18f", 0.011, 0.4824, 0.4438]], "relaxed_in": "r²SCAN", "starting_structure": "a guess, made by putting other elements into another crystal's structure, and relaxing or resizing it with learned potentials"}, "values": {"net_doping_per_cm3": [1e+18, 1e+19, 1e+20, 1e+21], "seebeck_coefficient_microvolt_per_K": {"300 K": [569, 373, 196, 108], "600 K": [728, 530, 339, 179], "900 K": [807, 609, 412, 228]}, "seebeck_coefficient_with_scattering_by_density_of_states_microvolt_per_K": {"300 K": [487, 291, 108, -5], "600 K": [604, 406, 213, 54], "900 K": [685, 487, 291, 113]}, "seebeck_coefficient_by_axis_microvolt_per_K": {"a": {"300 K": [570, 374, 197, 106], "600 K": [727, 529, 338, 177], "900 K": [804, 606, 410, 225]}, "c": {"300 K": [560, 364, 187, 125], "600 K": [735, 537, 347, 192], "900 K": [824, 626, 430, 247]}}, "conductivity_over_relaxation_time_1e18_per_ohm_m_s": {"300 K": [0.017, 0.17, 1.6, 10], "600 K": [0.011, 0.11, 1.1, 8.6], "900 K": [0.0078, 0.078, 0.76, 6.9]}, "conductivity_over_relaxation_time_by_axis_1e18_per_ohm_m_s": {"a": {"300 K": [0.022, 0.22, 2.1, 14], "600 K": [0.014, 0.14, 1.4, 11], "900 K": [0.01, 0.1, 0.99, 8.9]}, "c": {"300 K": [0.0067, 0.066, 0.59, 3.8], "600 K": [0.0042, 0.042, 0.4, 3.4], "900 K": [0.0031, 0.031, 0.31, 2.8]}}, "fermi_level_below_the_valence_band_top_eV": {"300 K": [-0.1, -0.04, 0.03, 0.13], "600 K": [-0.29, -0.17, -0.05, 0.09], "900 K": [-0.52, -0.34, -0.16, 0.03]}, "conductivity_mass_in_electron_masses": {"300 K": [1.6, 1.7, 1.8, 2.7], "600 K": [2.6, 2.6, 2.7, 3.3], "900 K": [3.6, 3.6, 3.7, 4.1]}, "seebeck_mass_in_electron_masses": {"300 K": [1.8, 1.8, 2.0, 4.0], "600 K": [3.1, 3.1, 3.2, 4.0], "900 K": [3.8, 3.8, 3.8, 4.1]}, "highest_power_factor_over_relaxation_time_1e10_W_per_m_K2_s": {"300 K": 12, "600 K": 28, "900 K": 36}, "doping_at_that_power_factor_per_cm3": {"300 K": 1e+21, "600 K": 1e+21, "900 K": 1e+21}, "seebeck_coefficient_at_that_power_factor_microvolt_per_K": {"300 K": 108, "600 K": 179, "900 K": 228}, "gap_of_these_bands_eV": 5.09}, "ground_state": {"method": "r²SCAN", "program": "dft", "energy_above_hull_meV_per_atom": 0, "magnetic_order": "none"}, "notes_on_the_results": {"notes": ["The bands are r²SCAN's, corrected by a fit to HSE06's own levels at 35 k-points. Near the edges the fit misses a point that is left out of it by about 7 meV, on average.", "The bands have a gap of 5.09 eV, against a gap of 4.10 eV in r²SCAN with spin–orbit coupling.", "Within 0.3 eV of their top, the valence bands have maxima at the zone-boundary point k = (0, 0, 1.5) (one valley), at Γ (one valley, 0.10 eV lower), at Γ (one valley, 0.14 eV lower) and at Γ (one valley, 0.20 eV lower). Here k is in the reciprocal axes of the conventional cell. Valleys with a barrier of under 15 meV between them count as one.", "The highest power factor is sought among the dopings of 10¹⁷ to 10²¹ per cm³ that give the coefficient the carriers' own sign, and leave the Fermi level within 0.5 eV of the gap. At 300, 600 and 900 K it is still rising at one of those limits."]}, "run_times": {"this_property": ["r²SCAN+SOC single point with band energies, 6 runs (16 atoms, 49 k-points): from 9 s (bands at 3 k-points) to 35 s (bands at 79 k-points) on 16 vCPUs (AMD EPYC), summing to 2.0 min.", "Gaussian-process model of a hybrid's correction to the bands, 3 runs: 1 to 3 s each on 4 vCPUs (AMD EPYC), summing to 6 s.", "HSE06+SOC single point with band energies, 2 runs (16 atoms, 25 k-points, light settings): 2.1 min (bands at 12 k-points) and 3.6 min (bands at 18 k-points) on 16 vCPUs (AMD EPYC).", "BoltzTraP2, band interpolation and Boltzmann transport (16 atoms, 16 bands, 179 irreducible k-points): 5 s on 4 vCPUs (AMD EPYC).", "BoltzTraP2, band interpolation and search for valleys (16 atoms, 16 bands, 179 irreducible k-points): 3 s on 4 vCPUs (AMD EPYC).", "Together these used 2.1 vCPU-hours."]}}